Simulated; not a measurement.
{"formula": "BiScS3", "space_group": "P2_1/m", "property": "point defect", "of": {"defect": "Bi on S's site", "site": ["S", "2e", 0.7262, 0.25, 0.9698]}, "method": {"name": "HSE06 supercell at one k-point, with the atoms held where r²SCAN+rVV10 left them after a search in PBEsol, and corrected for its size", "program": "VASP 6.6.1, with our DFT code for the band gap and the permittivities, and pydefect 0.10.1 for the correction"}, "notes": ["Charges from +3 to −1 were calculated, in a supercell of 50 atoms whose images lie 10.0 Å apart. There, at one mean-value k-point, away from Γ, VASP relaxed 22 defect structures with PBEsol, and then, with r²SCAN+rVV10, the best at each charge that the defect held. A relaxation stops, often at its first step in the second functional, once it is predicted to gain under 4 meV more in the first or 8 meV in the second, and that gain is counted. One that runs out of steps may have up to 50 meV left. The size correction (after Kumagai and Oba) uses a static permittivity of 13 to 47 by axis. Of three sites it is on the one that is lowest at a charge of −1, by 1.70 and 1.97 eV in PBEsol. Its other charges were started only there, and on another site its levels may differ.", "The remaining notes are on the crystal's structure and ground state.", "Without spin–orbit coupling, the gap in r²SCAN+rVV10 of a compound of Pb, Bi or Po can be far wider than the real one, as it is in PbTe and Bi₂Te₃.", "With spin–orbit coupling a gap in r²SCAN+rVV10 is usually too narrow, so it needn't be nearer the real one than the gap without."], "caution": "Some of these results are doubtful; see the notes after them.", "structure": {"cell": {"a": 6.365, "b": 3.831, "c": 10.6, "beta": 103.85}, "sites": [["Bi", "2e", 0.1316, 0.25, 0.1599], ["Sc", "2e", 0.2622, 0.25, 0.5174], ["S", "2e", 0.5184, 0.25, 0.3557], ["S", "2e", 0.7262, 0.25, 0.9698], ["S", "2e", 0.9536, 0.25, 0.6301]], "relaxed_in": "r²SCAN+rVV10", "starting_structure": "a calculated one from the Alexandria database"}, "values": {"host_band_gap_eV": 1.81, "stable_charges": [3, 1, 0, -1], "transition_levels": [{"charges": "+3/+1", "above_valence_band_eV": 0.8, "below_conduction_band_eV": 1.01}, {"charges": "+1/0", "above_valence_band_eV": 0.82, "below_conduction_band_eV": 0.99}, {"charges": "0/-1", "above_valence_band_eV": 0.85, "below_conduction_band_eV": 0.97}]}, "ground_state": {"method": "r²SCAN+rVV10", "program": "our DFT code", "energy_above_hull_meV_per_atom": 50, "magnetic_order": "none"}, "notes_on_the_results": {"notes": ["VASP then ran HSE06 on five of the defect's structures and on the perfect cell, with the atoms held. Those are the states that were stable in r²SCAN or might become so, and the hybrid hasn't tested any other charge. The valence-band top is the perfect cell's highest level, moved by r²SCAN's step from its k-point to the true top, and the gap of 1.8 eV is HSE06's by our DFT code. These values leave out spin–orbit coupling, which narrows the ground state's gap by 0.29 eV.", "As the Fermi level rises through the gap, the defect's charge goes from +3 to +1, then 0, then −1. (+3/+1) lies 0.80 eV above the valence-band top and 1.01 eV below the conduction-band bottom. It takes more than one electron at once (negative U), and there the charge +2 lies 0.13 eV higher. (+1/0) lies 0.82 eV above the valence-band top and 0.99 eV below the conduction-band bottom. (0/−1) lies 0.85 eV above the valence-band top and 0.97 eV below the conduction-band bottom.", "Counting from the valence-band top, the study from r²SCAN+rVV10's energies, in the same gap, has (+3/0) at 0.79 eV; (0/−1) at 0.84 eV.", "At a charge of −1, it has 3 Bi at 3.00 to 3.13 Å and 2 S at 3.25 Å, where S had 3 Bi at 2.64 to 2.87 Å, and lies 0.6 Å off the site. At a charge of 0, with one unpaired electron and 57% of the atoms' spin on one Bi, it has 3 Bi at 3.05 to 3.20 Å and 2 S at 3.23 Å, where S had 3 Bi at 2.64 to 2.87 Å, and lies 0.7 Å off the site. At a charge of +1, it has 4 S at 2.82 to 3.37 Å and 2 Bi at 3.07 to 3.16 Å, where S had 3 Bi at 2.64 to 2.87 Å (of which 1 Bi is now 4.34 Å away), and lies 1.4 Å off the site. At a charge of +3, it has 5 S at 2.77 to 3.33 Å, where S had 3 Bi at 2.64 to 2.87 Å (of which 3 Bi are now 3.53 to 4.98 Å away), and lies 2.0 Å off the site.", "At a charge of +3 it has moved so far that it is really an interstitial beside a vacancy. Only the nearest neighbours are listed, so longer bonds may be left out.", "The charge 0 is stable by only 0.02 eV, which is within this method's error, so it may not be stable at all."], "on_the_method": {"known_error": "This sort of defect wasn't checked systematically, but donors' levels deeper than 0.1 eV were 0.3 eV from measured ones on average, and anion vacancies' 0.5 eV."}}, "run_times": {"this_property": ["Our DFT code, r²SCAN single point, 2 runs (10 atoms): 9 s (36 k-points) and 20 s (150 k-points) on 4 vCPUs (AMD EPYC).", "Our DFT code, r²SCAN single point with band energies (10 atoms, 36 k-points, bands at 101 k-points): 8 s on 16 vCPUs (AMD EPYC).", "Our DFT code, r²SCAN single point with band energies, 2 runs (10 atoms, 36 k-points): 10 s (bands at 24 k-points) and 13 s (bands at 10 k-points) on 4 vCPUs (AMD EPYC).", "Our DFT code, HSE06 single point with band energies (10 atoms, 60 k-points, bands at 1 k-point): 2.0 min on 16 vCPUs (AMD EPYC).", "Our DFT code, r²SCAN single point with band energies (10 atoms, 80 k-points, bands at 4 k-points): 11 s on 4 vCPUs (AMD EPYC).", "Our DFT code, r²SCAN DFPT Γ-point phonons, permittivity and Born charges with their ground state (10 atoms, 60 k-points, further k-points of its own for the field's response): 32 s on 16 vCPUs (AMD EPYC).", "pydefect, finite-size charge corrections, 28 runs: 2 to 3 s each on 4 vCPUs (AMD EPYC), summing to 80 s.", "Its runs, timed or not, include those on the perfect crystal, and the semilocal search for the defect's structures."]}}